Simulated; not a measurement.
{"formula": "AgCd2InS4", "space_group": "I-42m", "property": "band gap under pressure", "method": {"name": "r²SCAN+rVV10, from cells of slightly less and more volume with the shape and atoms relaxed, at 0 K", "program": "dft", "known_error": "In our tests of r²SCAN on nine mostly stiff crystals without moments, the gap's dE/d ln V was on average 1.0 eV from the measured one and its dE/dP 7 meV per GPa, though a soft crystal's error per GPa can be many times that."}, "notes": ["The remaining notes are on the crystal's structure and ground state.", "r²SCAN+rVV10 puts Cu's and Ag's filled d levels too high, so such a compound's gap is typically 0.6 to 1.1 eV too narrow, and can close."], "structure": {"cell": {"a": 5.868, "c": 11.449}, "sites": [["Ag", "2a", 0, 0, 0], ["Cd", "4d", 0, 0.5, 0.25], ["In", "2b", 0, 0, 0.5], ["S", "8i", 0.2444, 0.2444, 0.377]], "relaxed_in": "r²SCAN+rVV10", "starting_structure": "a calculated one from the Alexandria database"}, "values": {"gap_slope_with_pressure_meV_per_GPa": 26.2, "gap_slope_with_log_volume_eV": -1.64, "least_direct_gap_slope_with_log_volume_eV": -1.64, "hydrostatic_bulk_modulus_GPa": 62.7}, "ground_state": {"method": "r²SCAN+rVV10", "program": "dft", "energy_above_hull_meV_per_atom": 5, "band_gap_eV": 1.08, "magnetic_order": "none"}, "notes_on_the_results": {"notes": ["With 2% less and more volume (steps of 0.02 in ln V), and the shape and atoms relaxed, the pressure changes by +1.31 and −1.20 GPa, which is a bulk modulus of 62.7 GPa. Each 1% of volume changes a by 0.32% and c by 0.36%.", "The r²SCAN+rVV10 gap changes by +33 meV when squeezed and by −32 meV when stretched, so dE/d ln V is −1.64 eV and dE/dP is 26.2 meV per GPa.", "The gap stays direct, so the least direct gap has nearly the same slope."]}, "run_times": {"this_property": ["r²SCAN+rVV10 relaxation in a fixed cell, 5 runs (8 atoms, 200 k-points): from 11 s (1 step) to 25 s (3 steps) on 16 vCPUs, summing to 99 s.", "r²SCAN+rVV10 single point with band energies, 3 runs (8 atoms, 75 k-points, bands at 37 k-points): 19 to 25 s each on 4 vCPUs, summing to 64 s.", "Together these used 31 vCPU-minutes."]}}